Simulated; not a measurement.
{"formula": "Sn2GeF8", "space_group": "C2/m", "property": "band gap under pressure", "method": {"name": "r²SCAN+rVV10, from cells of slightly less and more volume with the shape and atoms relaxed, at 0 K", "program": "dft", "known_error": "In our tests of r²SCAN on nine mostly stiff crystals without moments, the gap's dE/d ln V was on average 1.0 eV from the measured one and its dE/dP 7 meV per GPa, though a soft crystal's error per GPa can be many times that."}, "notes": ["Its molecules, chains or layers are only weakly bound to one another, so the modulus, and any slope per GPa, is rough.", "The slopes leave out spin–orbit coupling, which can change them.", "The remaining notes are on the crystal's structure and ground state.", "The gap of a halide in r²SCAN+rVV10 is typically 25 to 35% too narrow, by our tests."], "caution": "Some of these results are doubtful; see the notes after them.", "structure": {"cell": {"a": 9.406, "b": 7.13, "c": 5.32, "beta": 105.67}, "sites": [["Sn", "4i", 0.355, 0, 0.7097], ["Ge", "2a", 0, 0, 0], ["F", "4i", 0.1148, 0, 0.7795], ["F", "4i", 0.3999, 0, 0.1167], ["F", "8j", 0.1152, 0.1785, 0.1966]], "relaxed_in": "r²SCAN+rVV10", "starting_structure": "a calculated one from the Alexandria database"}, "values": {"gap_slope_with_pressure_meV_per_GPa": -135, "gap_slope_with_log_volume_eV": 2.9, "least_direct_gap_slope_with_log_volume_eV": 2.23, "hydrostatic_bulk_modulus_GPa": 21.4}, "ground_state": {"method": "r²SCAN+rVV10", "program": "dft", "energy_above_hull_meV_per_atom": 24, "band_gap_eV": 4.14, "band_gap_with_spin_orbit_eV": 4.13, "magnetic_order": "none"}, "notes_on_the_results": {"notes": ["With 2% less and more volume (steps of 0.02 in ln V), and the shape and atoms relaxed, the pressure changes by +0.48 and −0.38 GPa, which is a bulk modulus of 21.4 GPa. Each 1% of volume changes a by 0.23%, b by 0.07% and c by 0.71%, and the angles too.", "The r²SCAN+rVV10 gap changes by −60 meV when squeezed and by +56 meV when stretched, so dE/d ln V is 2.90 eV and dE/dP is −135.2 meV per GPa.", "The least direct gap changes by −45 meV when squeezed and by +44 meV when stretched, so its dE/d ln V is 2.23 eV and its dE/dP is −103.9 meV per GPa.", "Its elastic constants didn't settle whether the structure is mechanically stable, and these results are for it with its symmetry kept."]}, "run_times": {"this_property": ["r²SCAN+rVV10 relaxation in a fixed cell, 7 runs (11 atoms, 245 k-points): from 9 s (1 step) to 56 s (6 steps) on 16 vCPUs (AMD EPYC), summing to 2.5 min.", "r²SCAN+rVV10 single point with band energies, 3 runs (11 atoms, 60 k-points): from 4 s (bands at 70 k-points) to 8 s (bands at 73 k-points) on 16 vCPUs (AMD EPYC), summing to 18 s.", "Together these used 45 vCPU-minutes."]}}